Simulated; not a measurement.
{"formula": "V2Co2Zn", "space_group": "P4/mbm", "property": "orbital make-up of the electronic states", "method": {"name": "r²SCAN, with Löwdin's projections of the states", "program": "our DFT code", "known_error": "In our tests on 61 crystals, our DFT code and VASP agreed within 0.05 eV on a centre and 1 point on a share nine times in ten, but another choice of orbitals often changes a share by 10 to 60% of itself, and typically moves a centre by 0.1 eV, or by 0.3 for an early metal's d and 0.7 for a metal's p."}, "notes": ["Our DFT code projects the states on free atoms' orbitals, made orthogonal by Löwdin's method, and our own script averages over energy, so counts and shares are approximate.", "A shell's centre is the mean energy of the middle 80% of its filled states, over all its element's atoms, and its marks are the means around their 10% and 90% points. Its count includes its share of the bonds, so a formally empty shell has one too.", "In our tests against measurement (in arXiv:1505.05245 and arXiv:2007.11150), r²SCAN put the d states of Zn and Cd 1.6 to 3.2 eV too high.", "Energies are from the Fermi level, and states are counted down to −12 eV, or −17 for V 3d and Zn 3d. A shell may have gaps between its marks, so its centre is a mean and needn't be a level. Weight in a distant band can pull a mark far out, and the centre too.", "Densities of states are of both spins, and are converged to about 5%, except beside narrow peaks and in dips. Those at the Fermi level are averaged over about 0.1 eV, so beside a steep edge they take in its tail.", "The rest of the states lies in shells that aren't named, such as most elements' outer s, or in no orbital, as between the atoms. Most metals' empty p shells aren't projected on, so their neighbours' counts and shares take in part of that weight.", "The remaining notes are on the crystal's structure and ground state.", "r²SCAN puts the magnetic metals Cr, Fe and Co too low in energy beside many of their compounds, so one that has been made can seem unstable, most of all where that element is among its competing phases.", "r²SCAN can give a metal moments that are too large, or that the real one lacks, and can choose the wrong order."], "structure": {"cell": {"a": 6.669, "c": 2.754}, "sites": [["V", "4g", 0.1678, 0.6678, 0], ["Co", "4h", 0.3697, 0.8697, 0.5], ["Zn", "2b", 0, 0, 0.5]], "relaxed_in": "r²SCAN", "starting_structure": "a calculated one from the Alexandria database"}, "values": {"filled_shells": {"V 3d": {"electrons_per_atom": 4.1, "centre_eV": -2.32, "lower_mark_eV": -4.4, "upper_mark_eV": -0.6}, "Co 3d": {"electrons_per_atom": 7.9, "centre_eV": -2.48, "lower_mark_eV": -4.1, "upper_mark_eV": -1.0}, "Zn 3d": {"electrons_per_atom": 9.9, "centre_eV": -7.42, "lower_mark_eV": -7.6, "upper_mark_eV": -7.0}}, "states_at_the_fermi_level_per_eV_per_atom": 0.5, "mean_states_per_eV_per_atom_in_ranges_from_the_fermi_level": {"−1.5 to 0 eV": 0.9, "−0.3 to 0 eV": 0.42, "0 to 0.3 eV": 0.88, "0 to 1.5 eV": 1.26}, "shares_at_the_fermi_level_percent": {"V 3d": 53, "Co 3d": 33, "the rest": 13}, "states_at_the_fermi_level_per_eV_per_atom_of_its_element": {"V 3d": 0.66, "Co 3d": 0.41, "Zn 3d": 0.011}}, "ground_state": {"method": "r²SCAN", "program": "our DFT code", "energy_above_hull_meV_per_atom": 128, "magnetic_order": "antiferromagnetic"}, "notes_on_the_results": {"notes": ["Within 1.5 eV of the Fermi level the density of states, per eV and atom and averaged over about 0.1 eV, is highest (1.93) at +1.10 eV. Within 1.5 eV of the Fermi level it is lowest (0.41) at −0.15 eV."]}, "run_times": {"this_property": ["Our DFT code, r²SCAN single point with density of states (10 atoms, 468 k-points, 2,400-point k-mesh for the density of states, spin-polarised): 1.7 min on 16 vCPUs (AMD EPYC)."]}}